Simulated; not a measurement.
{"formula": "Pt", "space_group": "Fm-3m", "property": "sound speeds, the Debye temperature, and rough estimates of the thermal conductivity", "method": {"name": "Christoffel's equation for sound, starting from the crystal as relaxed in optB88-vdW", "program": "VASP 6.6.1", "run_in": "optB88-vdW", "by_quantity": ["Debye temperature, longitudinal speed of sound, transverse speed of sound: optB88-vdW, from the elastic constants"], "in_general": "The elastic constants, from strained cells in the ground state's own method, give the speeds and the Debye temperature. Cahill's model gives the conductivity of a glass, and Slack's formula a rough one for the crystal, with no scattering calculated and the anharmonicity guessed from Poisson's ratio. In our test on 51 measured crystals, with r²SCAN's elastic constants, Slack's was typically off by a factor of 2.6, either way. The ground state's own program gives the stresses. Our own scripts fit the elastic constants to them, and apply the published formulas."}, "structure": {"cell": {"a": 3.978}, "sites": [["Pt", "4a", 0, 0, 0]], "relaxed_in": "optB88-vdW", "starting_structure": "a measured one from the Crystallography Open Database"}, "values": {"longitudinal_sound_speed_of_a_polycrystal_in_km/s": 3.87, "shear_sound_speed_of_a_polycrystal_in_km/s": 1.51, "Debye_mean_of_the_sound_speeds_in_km/s": 1.71, "highest_sound_speed_in_any_direction_in_km/s": 3.92, "lowest_sound_speed_in_any_direction_in_km/s": 1.38, "acoustic_impedance_of_a_polycrystal_in_MRayl": 79.7, "Debye_temperature_from_the_elastic_constants_in_K": 203, "least_lattice_thermal_conductivity_at_300_K_by_Cahill's_model_in_W/(m_K)": 0.57, "lattice_thermal_conductivity_at_300_K_by_Slack's_formula_in_W/(m_K)": null}, "notes_on_the_results": {"notes": ["Sound, from the elastic constants by VASP's optB88-vdW: in a polycrystal 3.87 km/s lengthwise and 1.51 in shear, from a bulk modulus of 246 GPa, a shear modulus of 46.8 GPa and a density of 20.59 g/cm³. Its acoustic impedance is 79.7 MRayl.", "The three waves' speeds in km/s are 3.80, 1.60 and 1.60 along a. Over all directions they range from 1.38 to 3.92.", "Debye temperature: 203 K, from a mean speed of 1.71 km/s, which is over the single crystal's directions and weights the slowest waves most.", "Cahill's model gives 0.57 W/(m K) at 300 K for the conductivity that its lattice would have as a glass, which is roughly the least that it could have.", "In optB88-vdW it is a metal, whose electrons carry and scatter heat, so Slack's estimate is left out."]}, "run_times": {"this_calculation": ["The learned potential PET-OMat, finite-difference Hessian to precondition DFT's relaxation, 2 runs (1 atom): 1 s each on 4 vCPUs (AMD EPYC).", "VASP, optB88-vdW relaxation in a fixed cell for the elastic constants, 2 runs (1 atom, 29×29×29 k-mesh, 1 step): 65 to 91 s each on 16 vCPUs (AMD EPYC).", "Together these used 42 vCPU-minutes."]}}